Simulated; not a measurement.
{"formula": "Li2SiO3", "space_group": "Cmc2_1", "property": "the gap in a hybrid that is tuned to an exact condition in this crystal", "method": {"name": "an optimally tuned hybrid, starting from the crystal as relaxed in r²SCAN", "program": "Our DFT code; Quantum ESPRESSO 7.5 and the patched development version 8.0dev_s227 for the tuning; Wannier90 4.0.3", "run_in": "an optimally tuned hybrid", "in_general": "It is a PBE-based variant of Wing et al.'s hybrid (arXiv:2012.03278). Exact exchange has a share 1/ε∞ at long range. At short range it is tuned until removing an electron from a valence Wannier function costs its level's depth. Elements beyond Ni bring spin–orbit coupling. On 16 simple solids' measured cells, ours missed measured gaps by 0.13 eV on average, 0.4 at worst, allowing for omitted zero-point motion. Quantum ESPRESSO gives the energies, Wannier90 the function, pydefect the images' term and our DFT code the bands. Our own scripts find the share and the function's level and spread, and take spin–orbit coupling and off-mesh edges from a simpler hybrid.", "caveats": ["With r²SCAN's permittivity in place of a hybrid's, this version's gaps lay 0.1 eV under the published method's on average in 16 solids, and 0.3 eV under at most."]}, "notes": ["The crystal as relaxed in r²SCAN was calculated, with no atom moved, in a hybrid based on PBE whose share of exact exchange changes smoothly with the distance between electrons, from one value to another, and is half-way at 1.3 Å. That distance, set by a range parameter of 0.2 per bohr, is held fixed. Quantum ESPRESSO and Wannier90 tuned the share, and our DFT code gave the bands.", "The share at short range was tuned on a Wannier function of the topmost isolated valence bands (8 per formula unit), the one whose mean level was highest in a first trial. Its centre is at O, and its spread is 1.09 Å².", "This is the gap of a rigid lattice. Zero-point motion narrows MgO's by 0.5 eV and LiF's by 1.2 (Miglio et al., arXiv:2011.12765; Engel et al., arXiv:2205.04265)."], "structure": {"cell": {"a": 9.354, "b": 5.364, "c": 4.665}, "sites": [["Li", "8b", 0.1741, 0.1562, 0], ["Si", "4a", 0, 0.3282, 0.4959], ["O", "4a", 0, 0.3844, 0.8503], ["O", "8b", 0.1452, 0.1902, 0.4127]], "relaxed_in": "r²SCAN", "starting_structure": "a measured one from the Crystallography Open Database"}, "values": {"band_gap_by_the_optimally_tuned_hybrid_in_eV": 9.31, "excess_of_the_least_direct_gap_over_the_band_gap_by_the_optimally_tuned_hybrid_in_eV": 0.34, "tuned_share_of_exact_exchange_at_short_range_in_%": 38.1, "spread_of_the_Wannier_function_that_it's_tuned_on_in_Å²": 1.09}, "notes_on_the_results": {"notes": ["At long range the share is 39.0%, the inverse of the electronic permittivity, which by perturbation theory in r²SCAN is 2.56, the mean of the principal values 2.54, 2.54 and 2.61.", "In exact theory, taking an electron out of the highest filled level costs just that level's depth. A solid's bands are too spread out to show whether a hybrid obeys this, so it is asked of the function. In a cell of 72 atoms, with 0.91 eV added for the hole's periodic images, taking the electron out cost 0.09 eV more than the depth at a share of 36%, and 0.08 eV less than the depth at a share of 40%. A straight line through those gives the tuned share, 38.1%. An error of a tenth in the images' term would move that by 2.1 points.", "Band gap in the tuned hybrid, without spin–orbit coupling: 9.31 eV, indirect, from the zone-boundary point k = (0, 0, 0.5) to Γ. The least direct gap is 9.66 eV, at Γ. Here k is in the reciprocal axes of the conventional cell."]}, "run_times": {"this_calculation": ["Our DFT code, r²SCAN DFPT permittivity and Born charges with their ground state (12 atoms, 96 k-points): 41 s on 16 vCPUs (Intel Xeon).", "pydefect, image-charge correction: 2 s on 4 vCPUs (AMD EPYC).", "Our DFT code, PBE-based global hybrid single point with band energies (12 atoms, 48 k-points, bands at 4 k-points): 26 s on 16 vCPUs (AMD EPYC).", "Our DFT code, range-separated hybrid single point (12 atoms, 48 k-points): 11 s on 16 vCPUs (AMD EPYC)."]}}